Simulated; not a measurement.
{"formula": "La4FeBi2", "space_group": "I4/mmm", "property": "a calculation that gave no result", "of": {"calculation": "magnetocrystalline anisotropy", "settings": {"functional": "r2SCAN", "self-consistent": false}}, "method": {"name": "magnetocrystalline anisotropy, for the crystal as relaxed in r²SCAN+rVV10", "program": "dft"}, "notes": ["The remaining notes are on the crystal's structure and ground state.", "r²SCAN puts the magnetic metals Cr, Fe and Co too low in energy beside many of their compounds, so one that has been made can seem unstable, most of all where that element is among its competing phases."], "caution": "The crystal's structure or ground state is in some doubt; see the notes after the results.", "structure": {"cell": {"a": 4.96, "c": 17.814}, "sites": [["La", "4c", 0, 0.5, 0], ["La", "4e", 0, 0, 0.1676], ["Fe", "2a", 0, 0, 0], ["Bi", "4e", 0, 0, 0.3562]], "relaxed_in": "r²SCAN+rVV10", "starting_structure": "a calculated one from the Alexandria database"}, "ground_state": {"method": "r²SCAN+rVV10", "program": "dft", "energy_above_hull_meV_per_atom": 116, "magnetic_order": "ferromagnetic", "kind_of_order_is_decided_in_this_method": false}, "notes_on_the_results": {"notes": ["The anisotropy is not settled, since its moments vanish in this functional.", "The remaining notes are on the crystal's structure and ground state.", "The magnetic order is undecided, since the lowest states are too close to rank with confidence. DFT often gives a metal weak moments that the real one lacks, so this one's may not be real."]}, "run_times": {"this_calculation": ["r²SCAN single point with force-theorem magnetic anisotropy, stopped by an error, 3 runs (7 atoms, 243 k-points, spin-polarised): 38 s to 1.7 min each on 16 vCPUs (AMD EPYC), summing to 3.2 min."]}}